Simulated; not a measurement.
{"formula": "Li(H2SeO3)(HSeO3)", "space_group": "Pc", "property": "an insulator's quasiparticle gap, as photoemission measures it", "method": {"name": "a repeat of G₀W₀, starting from the crystal as relaxed in r²SCAN", "program": "VASP 6.6.1", "settings": {"start": "r²SCAN"}, "as_run": ["G₀W₀ was repeated only on a coarser k-mesh and with the smaller bases, with no estimate of the repeat's own error. The corrections for finer meshes and for the largest basis are our DFT code's in both results, and are unchecked."], "by_quantity": ["band gap, least direct gap: G₀W₀ from r²SCAN"], "the_first_calculation_in_general": "One step of many-body perturbation theory corrects a starting functional's band edges for screened exchange and correlation. Excitons, phonons and spin–orbit coupling, which usually lower absorption edges, are left out. Started from r²SCAN it averaged 0.1 eV above 24 simple solids' measured gaps, and started from HSE06 0.3, scattering by 0.2. From r²SCAN, shallow filled d levels left gaps too narrow, by 1.4 eV in CuCl and 0.5 in ZnO, probably partly because our basis is incomplete. Our DFT code calculates the quasiparticle levels. Our own scripts extrapolate them in plane waves and k-points, interpolate the corrections onto the crystal's denser bands, and for heavy atoms may estimate spin–orbit coupling from its effect in r²SCAN."}, "caution": "Some of these results are doubtful; see the notes after them.", "structure": {"cell": {"a": 5.46, "b": 7.935, "c": 7.137, "beta": 122.91}, "sites": [["Li", "2a", 0, 0.2395, 0], ["H", "2a", 0.0072, 0.392, 0.6063], ["H", "2a", 0.4996, 0.2269, 0.5605], ["H", "2a", 0.9039, 0.1485, 0.3317], ["Se", "2a", 0.33, 0.1008, 0.7752], ["Se", "2a", 0.6149, 0.3935, 0.2282], ["O", "2a", 0.0764, 0.0247, 0.5226], ["O", "2a", 0.171, 0.2724, 0.8038], ["O", "2a", 0.4164, 0.2904, 0.3009], ["O", "2a", 0.5792, 0.2045, 0.7204], ["O", "2a", 0.8094, 0.2291, 0.1973], ["O", "2a", 0.9015, 0.4801, 0.4811]], "relaxed_in": "r²SCAN", "starting_structure": "a measured one, of the deuterated compound, from the Crystallography Open Database"}, "values": {"band_gap_by_G₀W₀_from_r²SCAN_in_eV": 7.28, "least_direct_gap_by_G₀W₀_from_r²SCAN_in_eV": 7.34, "excess_of_the_least_direct_gap_over_the_band_gap_by_G₀W₀_from_r²SCAN_in_eV": 0.06}, "notes_on_the_results": {"notes": ["VASP repeated G₀W₀ from r²SCAN on the ground state's structure, with its own PAW files, on 4 k-points. A band edge lies off that mesh, so the two codes are taken to differ there as they do on it. VASP also repeated the runs that extrapolate the basis, up to a cutoff of 165 eV in the screening, on a coarse mesh. The corrections for finer meshes and higher cutoffs are our DFT code's.", "Band gap by G₀W₀: 7.28 eV with VASP's runs in place of those of our DFT code, against 7.29 from our DFT code alone. The least direct gap is 7.34 eV, against 7.35.", "G₀W₀ was repeated only on a coarser k-mesh and with the smaller bases, with no estimate of the repeat's own error. The corrections for finer meshes and for the largest basis are our DFT code's in both results, and are unchecked."]}, "run_times": {"this_calculation": ["VASP, G₀W₀@r²SCAN quasiparticle energies with their ground state, 3 runs (24 atoms, 4 k-points): from 10 min (672 bands, 100 eV screening cutoff) to 19 min (1,344 bands, 165 eV screening cutoff) on 16 vCPUs, summing to 40 min."]}}